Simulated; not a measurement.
{"formula": "RbGaO2", "space_group": "Pbca", "property": "relaxed structure and formation energy", "method": {"name": "r²SCAN", "program": "dft", "known_error": "On oxides and halides in our tests, it missed measured formation enthalpies by 0.07 eV per atom and volumes by 1% on average. Its competing phases and elements may have used any of our builds. Put on one zero, their energies agreed within 0.13 meV per atom in nine of ten, but about one magnetic run in fifty ended in another state."}, "notes": ["A learned potential took the relaxation's first steps, and DFT finished it. No distortion of lower symmetry was looked for, except any that an order of spins or orbitals brings, so the crystal may be unstable against one.", "The hull is built from a list of measured and predicted phases of these elements, in the same method. Most of those were relaxed by a learned potential and then loosely by DFT, which in a few left the potential's cell as it was.", "A label such as Rb1 counts that element's sites, in the structure's order.", "The formation energy is relative to bcc Rb, α-Ga and O₂ molecules.", "The gap in r²SCAN is typically 20 to 30% too narrow, by our tests."], "structure": {"cell": {"a": 5.627, "b": 11.311, "c": 16.287}, "sites": [["Rb", "8c", 0.1969, 0.2387, 0.1859], ["Rb", "8c", 0.2451, 0.0152, 0.5631], ["Ga", "8c", 0.2128, 0.2398, 0.4368], ["Ga", "8c", 0.2427, 0.006, 0.8119], ["O", "8c", 0.0522, 0.5193, 0.2213], ["O", "8c", 0.084, 0.7112, 0.0187], ["O", "8c", 0.1748, 0.5972, 0.3965], ["O", "8c", 0.1882, 0.1578, 0.8492]], "relaxed_in": "r²SCAN", "before_relaxation": {"source": "a calculated one from the Materials Cloud three-dimensional crystals database, as copied in the data set Massive Atomic Diversity", "space_group": "Pbca", "cell": {"a": 5.601, "b": 11.254, "c": 16.236}, "sites": [["Rb", "8c", 0.1946, 0.2376, 0.1854], ["Rb", "8c", 0.2452, 0.0163, 0.563], ["Ga", "8c", 0.2115, 0.2392, 0.4366], ["Ga", "8c", 0.2422, 0.0066, 0.8118], ["O", "8c", 0.0556, 0.5207, 0.2194], ["O", "8c", 0.0873, 0.7078, 0.019], ["O", "8c", 0.1696, 0.5952, 0.3979], ["O", "8c", 0.1825, 0.1607, 0.8468]]}}, "values": {"formation_energy_eV_per_atom": -2.013, "energy_above_hull_meV_per_atom": 0, "cohesive_energy_eV_per_atom": 4.33, "band_gap_eV": 3.83, "gap_is_direct": false, "least_direct_gap_eV": 3.84, "density_g_per_cm3": 4.8, "volume_Å3_per_atom": 16.2, "magnetic_order": "none", "dimensions_of_bonding": 3, "is_polar": false, "nearest_neighbours_Å": {"Ga–O": 1.84, "Rb–O": 2.81}, "neighbours": {"Rb1": "8 O at 2.91 to 3.33 Å [1 more O at 3.73 Å]", "Rb2": "7 O at 2.81 to 3.32 Å and 1 Ga at 3.28 Å [1 more O at 3.51 Å]", "Ga1 and Ga2": "4 O at 1.84 to 1.85 Å [GaO₄ tetrahedron, angles 107 to 115°]", "O1, O2 and O4": "2 Ga at 1.84 to 1.85 Å (139 to 146° apart) and 4 Rb at 2.81 to 3.33 Å", "O3": "2 Ga at 1.85 Å (138° apart) and 3 Rb (1 at 2.81, 1 at 2.90 and 1 at 2.96 Å)"}, "shortest_distances_of_other_pairs_Å": {"Rb–Rb": 3.44, "Ga–Ga": 3.45}, "lowest_mixture_of_other_formulas": [{"formula": "Rb2Ga4O7", "space_group": "P-31m", "share_of_atoms": 0.542, "formation_energy_eV_per_atom": -2.017, "structure_is_by_analogy": true}, {"formula": "Rb4Ga2O5", "space_group": "C2/c", "share_of_atoms": 0.458, "formation_energy_eV_per_atom": -1.825, "structure_is_by_analogy": true}], "energy_above_that_mixture_meV_per_atom": -84}, "notes_on_the_results": {"notes": ["Through its 4 O, each Ga shares corners with 4 Ga (Ga–O–Ga 138 to 146°). That count leaves out Rb.", "Another structure of this formula, one built by analogy with a form of NaGaO₂, in space group Pna2_1, lies 9 meV per atom above the crystal.", "The relaxed crystal is itself among the listed phases, one built by analogy with a form of RbFeO₂.", "No moments survive from a start with parallel spins.", "The band gap is indirect, from a point near k = (0.3, 0, 0) to Γ. The least direct gap lies at Γ. Here k is in the reciprocal axes of the conventional cell."]}, "run_times": {"relaxation_and_ground_state": ["The learned potential PET-MAD, first guess at the structure, which DFT may not use (64 atoms): 15 s on 4 vCPUs (AMD EPYC).", "r²SCAN single point, 2 runs (64 atoms): 68 s (40 k-points) and 91 s (8 k-points, spin-polarised) on 4 vCPUs.", "r²SCAN relaxation (64 atoms, 8 k-points, 3 steps): 1.9 min on 4 vCPUs (Intel Xeon Platinum 8375C).", "r²SCAN single point with band energies, 2 runs (64 atoms, 8 k-points): 31 s (bands at 11 k-points) and 58 s (bands at 39 k-points) on 16 vCPUs (Intel Xeon).", "Together these used 43 vCPU-minutes."]}}